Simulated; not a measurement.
{"property": "binding energies and charge levels of a defect pair", "host": "monoclinic HfO₂", "formula": "HfO2", "space_group": "P2_1/c", "defect": "Lu on a site of Hf next to W on a site of Hf", "symbol": "Lu_Hf–W_Hf", "method": "The defects' values and the gaps are calculated by DFT, and not measured. The main ones are the hybrid HSE06's, with PBE0's and r²SCAN's beside them where those were obtained. The program is the DFT code, a plane-wave PAW code, at 420 eV, with one mean-value k-point in each supercell. In every functional the cell is held at r²SCAN's lattice, and the host's sites and the distances between them are r²SCAN's. At each charge r²SCAN relaxed many starts in the small cell (sites, bonds made or broken, spins and random moves), and the best of those in the main cell. HSE06 then relaxed the best few at the charges that might be stable, with further starts where a carrier might settle on one atom. PBE0, whose gap is wider, relaxed HSE06's lowest states again. Charged cells have Kumagai and Oba's correction (Phys. Rev. B 89, 195205), by our own code, with the static permittivity. Band edges are the perfect crystal's in the same functional, a hybrid's from a coarse mesh plus r²SCAN's change to a fine one, and they aren't shifted to the measured gap. As a check of the size, r²SCAN's lowest structures were relaxed again in the large cell. There is no spin–orbit coupling, dispersion term or vibrational energy. Each run's spin is collinear and fixed. Open shells with no net spin were tried only on dangling bonds in a covalent crystal, or where some moments had turned over by themselves. Holes on separate anions were mostly tried only with parallel spins, so their net spin is undecided.", "known_error": "Against 60 measured levels of pairs, most of them in Si and none a deep one in an oxide, this method's HSE06 missed by 0.09 eV on average and by at most 0.42, so close levels or spins may be in the wrong order, and 14 of the 60 came out metastable or at or beyond a band's edge. Against 18 measured binding energies HSE06 missed by 0.21 eV on average and by at most 0.74, nearly always binding too strongly. Other functionals' values weren't checked against measurements. Levels in wide-gap oxides and nitrides are probably less sure, since they move with the share of exact exchange. The large cell moved about 95% of r²SCAN's levels and bindings by 0.09 eV or less, though it tends to move a layered host's further. Searching 61 defects again, with three times the random moves, found a lower state in HSE06 for 5 of them, by 0.2 to 0.5 eV, and at 7 of 183 stable charges.", "definitions": "The two parts are nearest neighbours of their kinds of site, and an interstitial lies beside its partner or on an atom beside it. A binding energy is the separate parts' energy less the pair's, so it's positive where they attract. At a fixed charge the parts share it in the cheapest way that their counted states allow, which may leave a hole (h⁺) or an electron (e⁻) to the crystal. At a given Fermi level each has its own stable charge, and electrons come and go at that level. A neutral defect is the lowest of its neutral state and its charged ones with their carriers given to the crystal, at the band's edge or self-trapped. Each charge has the lowest sites, shape and spin that were found for it, so a level may join states on unlike sites. Levels are thermodynamic. Stable charges, structures and unlabelled values are HSE06's. A level at or just beyond an edge is of a localised state, and may lie inside the real gap, above all where HSE06's is too narrow. Another functional's values are for the same charges, from its own valence band, and may lie outside its own gap. They're left out where no such state was obtained in it, or its lowest isn't counted. A state isn't counted if a carrier has over 30% of its weight spread on the far half of the atoms, so shallow, hydrogen-like levels are missing, and such a donor or acceptor shows as charged across the gap. Nor is one in which the host breaks down at an extreme charge, by joining its anions with more holes than the parts bring or by further atoms leaving their sites, though most that have a milder charge's shape do count, as do most pairs with v_O at +2. Such states weren't searched in full. A state's energy is its cell's less the perfect cell's, with its electrons exchanged at the valence band's top and no reservoir for its atoms. Its nearest atoms are in Å from its middle. An atom's moment is the spin in its share of the cell, which can be a neighbour's dangling bond's. A small v is a vacancy.", "notes_with_values_in_HSE06_unless_they_name_another_method": ["Some of these results are doubtful; see the notes after them."], "band_gap_eV": {"HSE06": 5.69, "PBE0": 6.45, "r2SCAN": 4.59}, "binding_energies": {"at_fixed_charge": [{"reaction": "Lu_Hf(-1) + W_Hf(+2) → Lu_Hf–W_Hf(+1)", "binding_eV": {"HSE06": 0.59, "PBE0": 0.59, "r2SCAN": 0.57, "r2SCAN_in_the_large_cell": 0.57}}, {"reaction": "Lu_Hf(-1) + W_Hf(+1) → Lu_Hf–W_Hf(0)", "binding_eV": {"HSE06": 0.33, "PBE0": 0.33, "r2SCAN": 0.32, "r2SCAN_in_the_large_cell": 0.32}}, {"reaction": "Lu_Hf(-1) + W_Hf(0) → Lu_Hf–W_Hf(-1)", "binding_eV": {"HSE06": 0.09, "PBE0": 0.09, "r2SCAN": 0.09, "r2SCAN_in_the_large_cell": 0.09}}, {"reaction": "Lu_Hf(-1) + W_Hf(-1) → Lu_Hf–W_Hf(-2)", "binding_eV": {"HSE06": -0.26, "PBE0": -0.26, "r2SCAN": -0.26, "r2SCAN_in_the_large_cell": -0.26}}], "by_fermi_level_in_HSE06": [{"fermi_level": "the host's own trapped hole's", "reaction": "Lu_Hf(+1) + W_Hf(+2) + 2 e⁻ → Lu_Hf–W_Hf(+1)", "doubt": "Undecided, since in HSE06 it would move by -0.8 eV with the rearranged states that aren't counted.", "binding_eV": {"HSE06": 0.07}}, {"fermi_level": "mid-gap", "reaction": "Lu_Hf(-1) + W_Hf(+1) → Lu_Hf–W_Hf(+1) + e⁻", "binding_eV": {"HSE06": 0.53}}, {"fermi_level": "the conduction band's bottom", "reaction": "Lu_Hf(-1) + W_Hf(-3) → Lu_Hf–W_Hf(-2) + 2 e⁻", "binding_eV": {"HSE06": -0.56}}], "between_neutral_defects_in_HSE06": {"binding_eV": {"HSE06": 3.31}, "with_their_carriers_in_the_crystal": []}, "further_apart_in_r2SCAN": {"charge": 1, "about": "Some pairings beyond nearest neighbours, on the nearest pair's kinds of site, each relaxed once at its spin, with no search. A negative energy means that it's bound more strongly.", "pairings": [{"sites_apart_Å": 4.54, "energy_above_the_nearest_pair_eV": {"r2SCAN": 0.26}}]}}, "stable_charges_in_HSE06": [1, 0, -1, -2], "charge_transition_levels": [{"transition": "(+1/0)", "above_valence_band_eV": {"HSE06": 3.04, "PBE0": 3.41, "r2SCAN": 2.47, "r2SCAN_in_the_large_cell": 2.46}, "below_conduction_band_in_HSE06_eV": 2.65}, {"transition": "(0/-1)", "above_valence_band_eV": {"HSE06": 3.71, "PBE0": 4.1, "r2SCAN": 3.04, "r2SCAN_in_the_large_cell": 3.04}, "below_conduction_band_in_HSE06_eV": 1.98}, {"transition": "(-1/-2)", "above_valence_band_eV": {"HSE06": 5.26, "PBE0": 5.65, "r2SCAN": 4.55, "r2SCAN_in_the_large_cell": 4.55}, "below_conduction_band_in_HSE06_eV": 0.43}], "parts_alone": {"Lu_Hf": {"stable_charges_in_HSE06": [1, 0, -1], "charge_transition_levels": [{"transition": "(+1/0)", "above_valence_band_eV": {"HSE06": 0.24, "PBE0": 0.62}, "below_conduction_band_in_HSE06_eV": 5.45}, {"transition": "(0/-1)", "above_valence_band_eV": {"HSE06": 0.49, "PBE0": 0.87}, "below_conduction_band_in_HSE06_eV": 5.2}]}, "W_Hf": {"stable_charges_in_HSE06": [2, 1, 0, -1, -3], "charge_transition_levels": [{"transition": "(+2/+1)", "above_valence_band_eV": {"HSE06": 2.79, "PBE0": 3.16, "r2SCAN": 2.22, "r2SCAN_in_the_large_cell": 2.22}, "below_conduction_band_in_HSE06_eV": 2.9}, {"transition": "(+1/0)", "above_valence_band_eV": {"HSE06": 3.46, "PBE0": 3.85, "r2SCAN": 2.8, "r2SCAN_in_the_large_cell": 2.8}, "below_conduction_band_in_HSE06_eV": 2.22}, {"transition": "(0/-1)", "above_valence_band_eV": {"HSE06": 4.91, "PBE0": 5.31, "r2SCAN": 4.21, "r2SCAN_in_the_large_cell": 4.21}, "below_conduction_band_in_HSE06_eV": 0.78}, {"transition": "(-1/-3)", "above_valence_band_eV": {"HSE06": 5.53, "PBE0": 5.93, "r2SCAN": 4.78, "r2SCAN_in_the_large_cell": 4.81}, "below_conduction_band_in_HSE06_eV": 0.15}], "levels_of_metastable_charges_between": [{"transition": "(-2/-3)", "above_valence_band_eV": {"HSE06": 5.29, "PBE0": 5.68, "r2SCAN": 4.73, "r2SCAN_in_the_large_cell": 4.78}, "below_conduction_band_in_HSE06_eV": 0.4}]}}, "states": [{"method": "HSE06", "charge": 1, "stable_for_fermi_levels_eV": [0.0, 3.04], "net_spin_μB": 0, "structure": "One Lu lies on a 7-fold site of Hf, with 7 O at 2.13 to 2.35 Å. One W lies on a 7-fold site of Hf, with 7 O at 1.84 to 2.22 Å. Those two atoms are 3.33 Å apart.", "energy_eV": {"HSE06": 6328.405}, "of_which_Kumagai_Oba_correction_eV": 0.003, "nearest_atoms": ["Lu -1.22 0.22 -1.11", "W 1.22 -0.22 1.11", "O -0.27 0.85 0.94", "O 0.13 -1.59 1.75", "O 0.65 -0.79 -0.66", "O 1.87 1.17 2.39", "O 2.78 -1.22 0.25", "O -0.04 1.84 -1.81", "O 2.30 -1.18 2.69", "O -1.92 -1.28 -2.55", "O 2.28 1.32 -0.09", "O -2.74 1.41 -0.02", "O -2.33 -1.35 0.15", "O -2.40 1.34 -2.76"], "next_state_found": {"method": "HSE06", "higher_by_eV": {"HSE06": 0.06}, "net_spin_μB": 0, "structure": "One Lu lies on a 7-fold site of Hf, with 7 O at 2.12 to 2.41 Å. One W lies on a 7-fold site of Hf, with 7 O at 1.85 to 2.22 Å. Those two atoms are 3.44 Å apart."}}, {"method": "HSE06", "charge": 0, "stable_for_fermi_levels_eV": [3.04, 3.71], "net_spin_μB": 1, "structure": "One Lu lies on a 7-fold site of Hf, with 7 O at 2.13 to 2.33 Å. One W lies on a 7-fold site of Hf, with 7 O at 1.92 to 2.21 Å. Those two atoms are 3.30 Å apart. Its largest moments, in μB, are 0.74 on W.", "energy_eV": {"HSE06": 6331.442}, "of_which_Kumagai_Oba_correction_eV": 0, "nearest_atoms": ["Lu -1.22 0.22 -1.09", "W 1.22 -0.22 1.09", "O -0.31 0.92 0.92", "O 0.12 -1.63 1.79", "O 0.62 -0.84 -0.68", "O 2.80 -1.26 0.18", "O 1.84 1.25 2.47", "O -0.03 1.83 -1.82", "O 2.33 -1.18 2.68", "O -1.92 -1.28 -2.55", "O 2.29 1.32 -0.08", "O -2.79 1.40 -0.02", "O -2.35 -1.35 0.15", "O -2.40 1.33 -2.76"], "next_state_found": {"method": "HSE06", "higher_by_eV": {"HSE06": 0.11}, "net_spin_μB": 1, "structure": "One Lu lies on a 7-fold site of Hf, with 7 O at 2.13 to 2.32 Å. One W lies on a 7-fold site of Hf, with 7 O at 1.92 to 2.22 Å. Those two atoms are 3.43 Å apart. Its largest moments, in μB, are 0.75 on W."}}, {"method": "HSE06", "charge": -1, "stable_for_fermi_levels_eV": [3.71, 5.26], "net_spin_μB": 2, "structure": "One W lies on a 7-fold site of Hf, with 7 O at 1.99 to 2.18 Å. One Lu lies on a 7-fold site of Hf, with 7 O at 2.14 to 2.35 Å. Those two atoms are 3.30 Å apart. Its largest moments, in μB, are 1.48 on W.", "energy_eV": {"HSE06": 6335.152}, "of_which_Kumagai_Oba_correction_eV": 0.175, "nearest_atoms": ["W 1.24 -0.20 1.07", "Lu -1.24 0.20 -1.07", "O -0.42 0.89 0.92", "O 0.57 -0.90 -0.69", "O 0.04 -1.69 1.82", "O -0.05 1.81 -1.83", "O 1.85 1.28 2.52", "O 2.85 -1.31 0.12", "O 2.28 1.34 -0.09", "O 2.33 -1.20 2.67", "O -1.95 -1.30 -2.55", "O -2.85 1.39 -0.04", "O -2.40 -1.37 0.15", "O -2.43 1.31 -2.76"]}, {"method": "HSE06", "charge": -2, "stable_for_fermi_levels_eV": [5.26, 5.69], "net_spin_μB": 3, "structure": "One Lu lies on a 7-fold site of Hf, with 7 O at 2.10 to 2.36 Å. One W lies on a 7-fold site of Hf, with 7 O at 1.99 to 2.72 Å. Those two atoms are 3.89 Å apart. Its largest moments, in μB, are 2.21 on W and 0.13 on O.", "energy_eV": {"HSE06": 6340.408}, "of_which_Kumagai_Oba_correction_eV": 0.525, "nearest_atoms": ["Lu 1.43 -1.28 -0.32", "W -1.43 1.28 0.32", "O 0.33 0.35 0.43", "O -0.71 2.07 2.08", "O -0.36 2.86 -0.58", "O -0.41 -2.34 -0.63", "O -2.57 -0.24 1.34", "O 2.12 -2.78 1.16", "O -3.13 2.48 1.12", "O 0.66 -0.59 -2.31", "O -2.16 -0.08 -1.32", "O 3.06 -0.09 -1.36", "O 2.57 -2.86 -1.55", "O 2.63 -0.17 1.38", "O -2.77 2.54 -1.68"], "next_state_found": {"method": "HSE06", "higher_by_eV": {"HSE06": 0.17}, "net_spin_μB": 1, "structure": "One Lu lies on a 7-fold site of Hf, with 7 O at 2.14 to 2.37 Å. One W lies on a 7-fold site of Hf, with 7 O at 2.00 to 2.25 Å. Those two atoms are 3.31 Å apart. Its largest moments, in μB, are 0.79 on W."}}, {"method": "HSE06", "charge": -3, "stable_for_fermi_levels_eV": null, "net_spin_μB": 2, "structure": "One Lu lies on a 7-fold site of Hf, with 7 O at 2.13 to 2.38 Å. One W lies 0.53 Å from a 7-fold site of Hf, with 6 O at 2.02 to 2.37 Å and 1 Hf at 2.84 Å. Those two atoms are 4.13 Å apart. Its largest moments, in μB, are 1.50 on W.", "energy_eV": {"HSE06": 6346.172}, "of_which_Kumagai_Oba_correction_eV": 1.023}, {"method": "HSE06", "charge": -4, "stable_for_fermi_levels_eV": null, "net_spin_μB": 1, "structure": "One Lu lies on a 7-fold site of Hf, with 7 O at 2.13 to 2.40 Å. One W lies 0.65 Å from a 7-fold site of Hf, with 6 O at 2.06 to 2.44 Å and 1 Hf at 2.71 Å. Those two atoms are 4.25 Å apart. Its largest moments, in μB, are 0.86 on W.", "energy_eV": {"HSE06": 6352.128}, "of_which_Kumagai_Oba_correction_eV": 1.765}, {"method": "HSE06", "charge": -5, "stable_for_fermi_levels_eV": null, "net_spin_μB": 0, "structure": "One Lu lies on a 7-fold site of Hf, with 7 O at 2.08 to 2.35 Å. One W lies between the sites, with 4 O at 1.87 to 2.61 Å. A 7-fold site of Hf is empty, 3.29 Å from the Lu and 1.27 Å from the W. Those two atoms are 3.41 Å apart.", "energy_eV": {"HSE06": 6358.227}, "of_which_Kumagai_Oba_correction_eV": 2.338}], "search": {"charges_tried": [-5, -4, -3, -2, -1, 0, 1, 2, 3], "r2SCAN_relaxations_in_the_small_cell": 577, "r2SCAN_relaxations_in_the_main_cell": 50, "HSE06_relaxations": 28}, "host_crystal": {"lattice": "relaxed in r²SCAN", "primitive_cell_Å": ["5.1140 0.0000 -0.0063", "0.0000 5.1815 0.0000", "-0.8642 0.0000 5.2243"], "atoms_Å": ["Hf 0.8923 0.2168 1.5230", "Hf 3.3574 4.9648 3.6950", "Hf 3.7896 2.8075 1.0828", "Hf 0.4602 2.3740 4.1351", "O -0.1845 3.8465 2.7241", "O 4.4343 1.3350 2.4938", "O 4.0022 1.2557 5.1060", "O 0.2476 3.9258 0.1120", "O 1.6318 0.8613 3.4243", "O 2.6180 4.3202 1.7937", "O 2.1859 3.4521 4.4058", "O 2.0639 1.7294 0.8121"], "static_permittivity_in_r2SCAN_xx_yy_zz": [19.8, 18.3, 15.0], "supercells": {"small": {"atoms": 96, "nearest_image_Å": 10.6}, "main": {"atoms": 144, "nearest_image_Å": 12.4, "matrix": [[-1, 2, -1], [1, 2, 1], [2, -1, -1]], "k_point": [0.23, -0.23, -0.208]}, "large": {"atoms": 288, "nearest_image_Å": 15.9}}}, "notes_on_the_results": {"notes_with_values_in_HSE06_unless_they_name_another_method": ["Lu_Hf–W_Hf(-5) has a state in which atoms of the host have left their sites, which isn't counted, whether the host or a guest holds the further electrons. It would lie under the more positive charges for a Fermi level above 5.55 eV.", "Lu_Hf(+2) has a state in which atoms of the host have joined or left their sites to take the further holes, which isn't counted. It would lie under the less positive charges for a Fermi level below 0.54 eV.", "W_Hf(-3) has more electrons than such parts usually hold, near the conduction band, so some may be the host's own.", "W_Hf(-4) has a state in which atoms of the host have left their sites, which isn't counted, whether the host or a guest holds the further electrons. It would lie under the more positive charges for a Fermi level above 5.49 eV.", "In HSE06 the host traps a hole by itself, 0.10 eV from the band's edge, so a further one that a defect holds no more than 0.05 eV deeper isn't counted."]}, "run_times": ["search of many r²SCAN relaxations, four at a time, in the small cell, 12 runs (96 atoms): 1,822 to 5,495 s each on 16 vCPUs (AMD EPYC, Intel Xeon).", "r²SCAN relaxation, in the main cell, 52 runs: 79 to 529 s each on 8 vCPUs (AMD EPYC, Intel Xeon).", "HSE06 band edges, in the primitive cell (12 atoms): 17 s on 32 vCPUs (AMD EPYC).", "r²SCAN band edges, in the primitive cell, 2 runs (12 atoms): 8 to 42 s each on 32 vCPUs (AMD EPYC).", "HSE06 relaxation, in the main cell, 29 runs: 7 to 26 s each on one H100.", "r²SCAN relaxation, in the large cell: 94 s on 32 vCPUs (AMD EPYC).", "r²SCAN relaxation, in the large cell, 5 runs: 9 to 18 s each on one H100.", "PBE0 relaxation, in the main cell, 7 runs: 7 to 15 s each on one H100.", "PBE0 band edges, in the primitive cell (12 atoms): 15 s on 32 vCPUs (AMD EPYC)."]}